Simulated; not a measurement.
{"formula": "NbTe4", "space_group": "P4/mcc", "property": "shifts of the vibrations at Γ with pressure", "method": {"name": "harmonic modes at Γ, from force constants by displacements in r²SCAN+rVV10, in cells with 2% less and more volume, with the shape and atoms relaxed", "program": "The DFT code, with our own scripts for the modes and their slopes", "known_error": "In our only test on a metal, Sb, the slope was nearly twice the measured one, while in 14 insulators without moments, half of 62 measured slopes, all under 10 cm⁻¹ per GPa, were met within 0.4."}, "notes": ["A Grüneisen parameter is −d ln ν/d ln V, and a slope is that times the frequency over the bulk modulus, both at zero pressure and 0 K.", "Under 50 cm⁻¹ neither a Grüneisen parameter nor a slope counts as a value, since a small error in the forces can change them much.", "In our tests, two codes' Grüneisen parameters differed by up to 0.15 for lines above 170 cm⁻¹, and mostly by up to 0.4 for those from 90 to 150, and none under 90 was compared. For a line near 90 cm⁻¹ that pressure softens fast, they were −5.9 and −4.4.", "In our tests on 20 non-magnetic metals in r²SCAN, 1.5 times the k-points along each axis changed the highest line's Grüneisen parameter by 3% or less in 18, and by 10 and 14% in the other two.", "The k-points can move a metal's low modes far: in our tests a denser mesh raised one by half in one metal, and made a large imaginary one real in another.", "The values leave out spin–orbit coupling.", "The remaining notes are on the crystal's structure and ground state.", "A real form can lie above another if it is made at high pressure or temperature. DFT can also misrank two forms, as r²SCAN puts rutile above anatase, and hcp Co above bcc."], "caution": "Some of these results are doubtful; see the notes after them.", "structure": {"cell": {"a": 6.54, "c": 6.884}, "sites": [["Nb", "2a", 0, 0, 0.25], ["Te", "8m", 0.1424, 0.3258, 0]], "relaxed_in": "r²SCAN+rVV10", "starting_structure": "a calculated one from the Materials Project"}, "values": {"highest_mode_slope_cm-1_per_GPa": 2.9, "highest_mode_gruneisen_parameter": 0.55, "least_gruneisen_parameter_of_modes_from_50_cm-1": -0.3, "modes": [{"frequency_cm-1": 27, "symmetry": "A2g", "allowed_in": "neither Raman nor infrared", "gruneisen_parameter": null, "slope_cm-1_per_GPa": null, "kinetic_energy_and_motion": "Nb 57%, Te 43%"}, {"frequency_cm-1": 70, "symmetry": "Eu", "allowed_in": "infrared", "gruneisen_parameter": 1.4, "slope_cm-1_per_GPa": 2.4, "kinetic_energy_and_motion": "Te 100%"}, {"frequency_cm-1": 86, "symmetry": "Eu", "allowed_in": "infrared", "gruneisen_parameter": 1.2, "slope_cm-1_per_GPa": 2.4, "kinetic_energy_and_motion": "Te 93%; stretches Te–Te"}, {"frequency_cm-1": 97, "symmetry": "Eg", "allowed_in": "Raman", "gruneisen_parameter": 0.5, "slope_cm-1_per_GPa": 1.1, "kinetic_energy_and_motion": "Te 89%"}, {"frequency_cm-1": 100, "symmetry": "B1u", "allowed_in": "neither Raman nor infrared", "gruneisen_parameter": 0.5, "slope_cm-1_per_GPa": 1.2, "kinetic_energy_and_motion": "Te 100%"}, {"frequency_cm-1": 104, "symmetry": "B2u", "allowed_in": "neither Raman nor infrared", "gruneisen_parameter": 0.9, "slope_cm-1_per_GPa": 2.2, "kinetic_energy_and_motion": "Te 100%"}, {"frequency_cm-1": 104, "symmetry": "B1g", "allowed_in": "Raman", "gruneisen_parameter": 0.7, "slope_cm-1_per_GPa": 1.7, "kinetic_energy_and_motion": "Te 100%"}, {"frequency_cm-1": 107, "symmetry": "B2g", "allowed_in": "Raman", "gruneisen_parameter": 0.8, "slope_cm-1_per_GPa": 2.0, "kinetic_energy_and_motion": "Te 100%"}, {"frequency_cm-1": 110, "symmetry": "Eg", "allowed_in": "Raman", "gruneisen_parameter": 0.1, "slope_cm-1_per_GPa": 0.4, "kinetic_energy_and_motion": "Te 94%"}, {"frequency_cm-1": 116, "symmetry": "A2g", "allowed_in": "neither Raman nor infrared", "gruneisen_parameter": 1.4, "slope_cm-1_per_GPa": 3.9, "kinetic_energy_and_motion": "Te 100%; stretches Te–Te"}, {"frequency_cm-1": 127, "symmetry": "A1u", "allowed_in": "neither Raman nor infrared", "gruneisen_parameter": 0.8, "slope_cm-1_per_GPa": 2.5, "kinetic_energy_and_motion": "Te 100%"}, {"frequency_cm-1": 127, "symmetry": "Eu", "allowed_in": "infrared", "gruneisen_parameter": 0.9, "slope_cm-1_per_GPa": 2.6, "kinetic_energy_and_motion": "Te 100%; stretches Te–Te"}, {"frequency_cm-1": 134, "symmetry": "A1g", "allowed_in": "Raman", "gruneisen_parameter": 1.2, "slope_cm-1_per_GPa": 3.9, "kinetic_energy_and_motion": "Te 100%; stretches Te–Te"}, {"frequency_cm-1": 144, "symmetry": "A1g", "allowed_in": "Raman", "gruneisen_parameter": 0.5, "slope_cm-1_per_GPa": 1.8, "kinetic_energy_and_motion": "Te 100%; stretches Te–Te"}, {"frequency_cm-1": 153, "symmetry": "B2g", "allowed_in": "Raman", "gruneisen_parameter": 1.4, "slope_cm-1_per_GPa": 5.0, "kinetic_energy_and_motion": "Te 100%; stretches Te–Te"}, {"frequency_cm-1": 154, "symmetry": "B1g", "allowed_in": "Raman", "gruneisen_parameter": 1.4, "slope_cm-1_per_GPa": 5.0, "kinetic_energy_and_motion": "Te 100%; stretches Te–Te"}, {"frequency_cm-1": 162, "symmetry": "A2g", "allowed_in": "neither Raman nor infrared", "gruneisen_parameter": -0.3, "slope_cm-1_per_GPa": -1.3, "kinetic_energy_and_motion": "Te 57%, Nb 43%; stretches Nb–Te"}, {"frequency_cm-1": 204, "symmetry": "A2u", "allowed_in": "infrared", "gruneisen_parameter": 0.62, "slope_cm-1_per_GPa": 3.0, "kinetic_energy_and_motion": "Nb 85%, Te 15%; stretches Nb–Te"}, {"frequency_cm-1": 209, "symmetry": "Eg", "allowed_in": "Raman", "gruneisen_parameter": 0.72, "slope_cm-1_per_GPa": 3.6, "kinetic_energy_and_motion": "Nb 84%, Te 16%; stretches Nb–Te"}, {"frequency_cm-1": 223, "symmetry": "Eu", "allowed_in": "infrared", "gruneisen_parameter": 0.55, "slope_cm-1_per_GPa": 2.9, "kinetic_energy_and_motion": "Nb 78%, Te 22%; stretches Nb–Te"}], "bulk_modulus_GPa": 42, "percent_change_of_axes_for_1_percent_of_volume": {"a": 0.33, "c": 0.35}}, "ground_state": {"method": "r²SCAN+rVV10", "program": "dft", "energy_above_hull_meV_per_atom": 18, "magnetic_order": "none"}, "notes_on_the_results": {"notes": ["If it's really a metal, free electrons largely hide the infrared lines.", "Its harmonic spectrum, by frozen waves, has a mode of 71i cm⁻¹ at A, so the crystal may distort at 0 K, and all of this is for the undistorted structure.", "The remaining notes are on the crystal's structure and ground state.", "The crystal lies 18 meV per atom above another structure of this formula, one from the Materials Project in space group P4/ncc."]}, "run_times": {"this_property": ["r²SCAN+rVV10 relaxation in a fixed cell, 7 runs (10 atoms, 320 k-points): from 8 s (1 step) to 18 s (4 steps) on 16 vCPUs, summing to 78 s.", "r²SCAN+rVV10 finite-difference Γ-point phonons with their ground state, 3 runs (10 atoms, 320 k-points): 2.0 to 3.1 min each on 16 vCPUs (AMD EPYC), summing to 8.2 min.", "Together these used 2.5 vCPU-hours."]}}